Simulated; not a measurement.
{"formula": "TaCoSn", "space_group": "F-43m", "property": "point defect", "of": {"defect": "N on Sn's site"}, "method": {"name": "HSE06 supercell at one k-point, with the atoms held where r²SCAN left them after a search in PBEsol, and corrected for its size", "program": "VASP 6.6.1, with our DFT code for the band gap and the permittivities, and pydefect 0.10.1 for the correction"}, "notes": ["Only the nearest neighbours are listed, so longer bonds may be left out.", "HSE06 may make the gap of a non-magnetic compound of Co far too wide, as it does pyrite's by over 1 eV, so levels may lie nearer one edge or both than is given.", "The remaining notes are on the crystal's structure and ground state.", "In an intermetallic compound, boride, carbide or silicide of a transition metal, the gap in r²SCAN can be too wide as well as too narrow."], "caution": "Some of these results are doubtful; see the notes after them.", "values": {"host_band_gap_eV": 1.52, "stable_charges": null, "transition_levels": [{"charges": "+1/-1", "above_valence_band_eV": null, "below_conduction_band_eV": null}, {"charges": "-1/-2", "above_valence_band_eV": null, "below_conduction_band_eV": null}, {"charges": "-2/-3", "above_valence_band_eV": null, "below_conduction_band_eV": null}]}, "structure": {"cell": {"a": 5.919}, "sites": [["Ta", "4a", 0, 0, 0], ["Co", "4c", 0.25, 0.25, 0.25], ["Sn", "4b", 0.5, 0.5, 0.5]], "relaxed_in": "r²SCAN", "starting_structure": "a calculated one from the Materials Cloud three-dimensional crystals database, as copied in the data set Massive Atomic Diversity"}, "ground_state": {"method": "r²SCAN", "program": "our DFT code", "energy_above_hull_meV_per_atom": 0, "magnetic_order": "none"}, "notes_on_the_results": {"notes": ["Charges from +1 to −3 were calculated, in a supercell of 48 atoms whose images lie 10.3 Å apart. There, at one mean-value k-point, away from Γ, VASP relaxed 21 defect structures with PBEsol, and then, with r²SCAN, the best at each charge that the defect held. A relaxation stops, often at its first step in the second functional, once it is predicted to gain under 4 meV more in the first or 8 meV in the second, and that gain is counted. One that runs out of steps may have up to 50 meV left. The size correction (after Kumagai and Oba) uses a static permittivity of 29.", "VASP then ran HSE06 on four of the defect's structures and on the perfect cell, with the atoms held. Those are the states that were stable in r²SCAN or might become so, and the hybrid hasn't tested any other charge. The valence-band top is the perfect cell's highest level, moved by r²SCAN's step from its k-point to the true top, and the gap of 1.5 eV is HSE06's by our DFT code. These values leave out spin–orbit coupling, which narrows the ground state's gap by 0.02 eV.", "In a hybrid, at least one of this crystal's defects came out stable throughout the gap with its spin spread over many atoms. So the host's own atoms probably take moments in any cell that has spin, which then lies far too low beside those that were run without it. No charge or level here is settled.", "As the Fermi level rises through the gap, the defect's charge seems to go from +1 to −1, then −2, then −3. (+1/−1) isn't settled: at a charge of 0, the search for a trapped electron found only one that is spread over many atoms, whose depth this method can't give. Whatever that state's energy, the charges +1 and −1 cross 0.88 eV above the valence-band top and 0.64 eV below the conduction-band bottom, so the donor level is at least that deep. The charge of −1 may not be stable at all, since the state at a charge of 0 may lie lower. (−1/−2) isn't settled, and came out 0.95 eV above the valence-band top and 0.57 eV below the conduction-band bottom. (−2/−3) isn't settled, and came out 1.01 eV above the valence-band top and 0.52 eV below the conduction-band bottom.", "Counting from the valence-band top, the study from r²SCAN's energies, in the same gap, has (+1/−1) unsettled at 0.98 eV; (−1/−2) at 1.08 eV; (−2/−3) at 1.16 eV. Not all of that study's levels are settled.", "At a charge of +1, it has 1 Co at 1.84 Å and 2 Ta at 2.04 Å, where Sn had 4 Co at 2.56 Å and 6 Ta at 2.96 Å (of which 4 Ta are now 3.23 to 4.19 Å away and 3 Co are now 2.91 to 3.88 Å away), and lies 1.5 Å off the site. At a charge of −1, it has 1 Co at 1.87 Å and 3 Ta at 2.01 to 3.15 Å, where Sn had 4 Co at 2.56 Å and 6 Ta at 2.96 Å (of which 3 Ta are now 3.53 to 4.16 Å away and 3 Co are now 2.87 to 4.03 Å away), and lies 1.6 Å off the site. At a charge of −2, with one unpaired electron and 52% of the atoms' spin on five Co and one Ta, it has 1 Co at 1.85 Å and 3 Ta at 1.98 to 3.03 Å, where Sn had 4 Co at 2.56 Å and 6 Ta at 2.96 Å (of which 3 Ta are now 3.55 to 4.23 Å away and 3 Co are now 3.02 to 4.03 Å away), and lies 1.6 Å off the site. At a charge of −3, it has 3 Ta at 1.97 to 2.49 Å and 2 Co at 2.05 to 2.34 Å, where Sn had 4 Co at 2.56 Å and 6 Ta at 2.96 Å (of which 3 Ta are now 3.58 to 3.96 Å away and 2 Co are now 3.13 to 3.78 Å away), and lies 1.3 Å off the site, and one Ta atom has moved 0.9 Å towards the defect's site."], "on_the_method": {"known_error": "Twenty donors' levels were 0.13 eV from measured ones on average, but the eight deeper than 0.1 eV were 0.3 off and the worst 1.2."}}, "run_times": {"this_property": ["Our DFT code, r²SCAN single point (3 atoms, 6×6×6 k-mesh): 5 s on 4 vCPUs (Intel Xeon).", "Our DFT code, HSE06 single point with band energies (3 atoms, 7×7×7 k-mesh, bands at 4 k-points): 23 s on 16 vCPUs (Intel Xeon).", "Our DFT code, r²SCAN single point with band energies (3 atoms, 7×7×7 k-mesh, bands at 4 k-points): 5 s on 4 vCPUs (Intel Xeon).", "Our DFT code, r²SCAN DFPT Γ-point phonons, permittivity and Born charges with their ground state (3 atoms, 7×7×7 k-mesh, further k-points of its own for the field's response): 10 s on 4 vCPUs (Intel Xeon).", "pydefect, finite-size charge corrections, 26 runs: 1 to 4 s each on 4 vCPUs, summing to 56 s.", "Its runs, timed or not, include those on the perfect crystal, and the semilocal search for the defect's structures."]}}